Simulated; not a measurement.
{"series": "The ions of M(iPr)(OMe)3, in the gas", "what_changes": "the central atom, M", "about": "These values are gathered from the members' own records, and the series may have further members that aren't given here. A pair of members is compared in the methods that have both. The methods disagree on it if two put it in opposite orders, each by more than any stated margin, and it's otherwise too close to tell if one is within that margin. Signs are counted likewise. A percentage is null where the mean size is within the margin. Agreement between methods doesn't show that they're right.", "quantities": [{"quantity": "the vertical ionisation energy, in eV", "methods_and_checks": ["Single points in PySCF, in a triple-zeta basis with diffuse functions (quadruple zeta for CCSD(T)), on ωB97X-D3(BJ) structures, with a shared spin–orbit shift and, unless the value is vertical, zero-point energy. A member may never have been made. The check that follows covers only the members that are marked as within it. On 24 measured vertical ionisation energies of transition metals' compounds (d⁰ and d¹⁰ halides and oxides, metallocenes and two carbonyls), ωB97M-V is off by a mean of 0.22 eV (2.3%), which passes the limit of 5% that was set beforehand, as do its trends."], "members": [{"member": "Ti(iPr)(OMe)3", "ωB97M-V": 8.2, "PBE0-D3(BJ)": 7.98, "r²SCAN-D4": 7.76, "B2GP-PLYP-D3(BJ)": 8.0}, {"member": "Zr(iPr)(OMe)3", "ωB97M-V": 7.93, "PBE0-D3(BJ)": 7.74, "r²SCAN-D4": 7.54, "B2GP-PLYP-D3(BJ)": 7.82}, {"member": "Hf(iPr)(OMe)3", "ωB97M-V": 8.15, "PBE0-D3(BJ)": 7.96, "r²SCAN-D4": 7.77, "B2GP-PLYP-D3(BJ)": 8.04}], "agreement": {"margin": 0.05, "all methods": {"on_each_member's_sign": {"agree": 3, "disagree": 0}, "on_each_pair's_order": {"agree": 2, "disagree": 0, "too_close_to_tell": 1}}, "PBE0-D3(BJ) against ωB97M-V": {"on_each_member's_sign": {"agree": 3, "disagree": 0}, "on_each_pair's_order": {"agree": 2, "disagree": 0, "too_close_to_tell": 1}, "mean_difference": -0.2, "mean_absolute_difference_as_percent_of_the_mean_size": 2.5, "mean_absolute_difference_in_changes_between_members_as_percent_of_their_mean_size": 11.1}, "r²SCAN-D4 against ωB97M-V": {"on_each_member's_sign": {"agree": 3, "disagree": 0}, "on_each_pair's_order": {"agree": 2, "disagree": 0, "too_close_to_tell": 1}, "mean_difference": -0.403, "mean_absolute_difference_as_percent_of_the_mean_size": 5.0, "mean_absolute_difference_in_changes_between_members_as_percent_of_their_mean_size": 22.2}, "B2GP-PLYP-D3(BJ) against ωB97M-V": {"on_each_member's_sign": {"agree": 3, "disagree": 0}, "on_each_pair's_order": {"agree": 2, "disagree": 0, "too_close_to_tell": 1}, "mean_difference": -0.14, "mean_absolute_difference_as_percent_of_the_mean_size": 1.7, "mean_absolute_difference_in_changes_between_members_as_percent_of_their_mean_size": 33.3}}}, {"quantity": "the adiabatic ionisation energy, in eV", "methods_and_checks": ["Single points in PySCF, in a triple-zeta basis with diffuse functions (quadruple zeta for CCSD(T)), on ωB97X-D3(BJ) structures, with a shared spin–orbit shift and, unless the value is vertical, zero-point energy. A member may never have been made. Each ion has the lowest form that any start reached. Other isomers weren't searched for, and may lie lower. The check that follows covers only the members that are marked as within it. On 23 measured adiabatic ionisation energies of transition metals' compounds (small oxides, carbonyls, Cp compounds and three monofluorides), ωB97M-V is off by a mean of 0.22 eV (2.9%), which passes the limit of 5% that was set beforehand, as do its trends."], "members": [{"member": "Ti(iPr)(OMe)3", "ωB97M-V": 7.33, "PBE0-D3(BJ)": 7.15, "r²SCAN-D4": 6.99, "B2GP-PLYP-D3(BJ)": 7.17}, {"member": "Zr(iPr)(OMe)3", "ωB97M-V": 7.11, "PBE0-D3(BJ)": 6.97, "r²SCAN-D4": 6.82, "B2GP-PLYP-D3(BJ)": 7.03}, {"member": "Hf(iPr)(OMe)3", "ωB97M-V": 7.3, "PBE0-D3(BJ)": 7.15, "r²SCAN-D4": 7.0, "B2GP-PLYP-D3(BJ)": 7.21}], "agreement": {"margin": 0.05, "all methods": {"on_each_member's_sign": {"agree": 3, "disagree": 0}, "on_each_pair's_order": {"agree": 2, "disagree": 0, "too_close_to_tell": 1}}, "PBE0-D3(BJ) against ωB97M-V": {"on_each_member's_sign": {"agree": 3, "disagree": 0}, "on_each_pair's_order": {"agree": 2, "disagree": 0, "too_close_to_tell": 1}, "mean_difference": -0.157, "mean_absolute_difference_as_percent_of_the_mean_size": 2.2, "mean_absolute_difference_in_changes_between_members_as_percent_of_their_mean_size": 18.2}, "r²SCAN-D4 against ωB97M-V": {"on_each_member's_sign": {"agree": 3, "disagree": 0}, "on_each_pair's_order": {"agree": 2, "disagree": 0, "too_close_to_tell": 1}, "mean_difference": -0.31, "mean_absolute_difference_as_percent_of_the_mean_size": 4.3, "mean_absolute_difference_in_changes_between_members_as_percent_of_their_mean_size": 22.7}, "B2GP-PLYP-D3(BJ) against ωB97M-V": {"on_each_member's_sign": {"agree": 3, "disagree": 0}, "on_each_pair's_order": {"agree": 2, "disagree": 0, "too_close_to_tell": 1}, "mean_difference": -0.11, "mean_absolute_difference_as_percent_of_the_mean_size": 1.5, "mean_absolute_difference_in_changes_between_members_as_percent_of_their_mean_size": 36.4}}}, {"quantity": "the adiabatic electron affinity, in eV", "methods_and_checks": ["Single points in PySCF, in a triple-zeta basis with diffuse functions (quadruple zeta for CCSD(T)), on ωB97X-D3(BJ) structures, with a shared spin–orbit shift and, unless the value is vertical, zero-point energy. A member may never have been made. Each ion has the lowest form that any start reached. Other isomers weren't searched for, and may lie lower. The check that follows covers only the members that are marked as within it. On 36 measured adiabatic electron affinities of transition metals' compounds (mostly oxides and carbonyls, with only two halides), ωB97M-V is off by a mean of 0.20 eV (9.8%), which passes the limit of 12% that was set beforehand, as do its trends."], "members": [{"member": "Ti(iPr)(OMe)3", "ωB97M-V": 0.42, "PBE0-D3(BJ)": 0.26, "r²SCAN-D4": -0.01, "B2GP-PLYP-D3(BJ)": 0.08}, {"member": "Zr(iPr)(OMe)3", "note": "In ωB97M-V the anion lies above the neutral and a free electron, so it's at best metastable.", "ωB97M-V": -0.44, "PBE0-D3(BJ)": -0.38, "r²SCAN-D4": -0.27, "B2GP-PLYP-D3(BJ)": -0.51}, {"member": "Hf(iPr)(OMe)3", "note": "No form of Hf(iPr)(OMe)3⁻ was found that holds its electron and lies less than 1 eV above Hf(iPr)(OMe)3, in ωB97X-D3(BJ) and without zero-point energy."}], "agreement": {"margin": 0.05, "all methods": {"on_each_member's_sign": {"agree": 1, "disagree": 0, "too_close_to_tell": 1}, "on_each_pair's_order": {"agree": 1, "disagree": 0}}, "PBE0-D3(BJ) against ωB97M-V": {"on_each_member's_sign": {"agree": 2, "disagree": 0}, "on_each_pair's_order": {"agree": 1, "disagree": 0}, "mean_difference": -0.05, "mean_absolute_difference_as_percent_of_the_mean_size": 25.6, "mean_absolute_difference_in_changes_between_members_as_percent_of_their_mean_size": 25.6}, "r²SCAN-D4 against ωB97M-V": {"on_each_member's_sign": {"agree": 1, "disagree": 0, "too_close_to_tell": 1}, "on_each_pair's_order": {"agree": 1, "disagree": 0}, "mean_difference": -0.13, "mean_absolute_difference_as_percent_of_the_mean_size": 69.8, "mean_absolute_difference_in_changes_between_members_as_percent_of_their_mean_size": 69.8}, "B2GP-PLYP-D3(BJ) against ωB97M-V": {"on_each_member's_sign": {"agree": 2, "disagree": 0}, "on_each_pair's_order": {"agree": 1, "disagree": 0}, "mean_difference": -0.205, "mean_absolute_difference_as_percent_of_the_mean_size": 47.7, "mean_absolute_difference_in_changes_between_members_as_percent_of_their_mean_size": 31.4}}}, {"quantity": "the peak of the total cross section for ionisation by electrons, in Å²", "methods_and_checks": ["The binary-encounter-Bethe (BEB) model, on PySCF's Hartree–Fock orbitals with its threshold moved to DFT's ionisation energy, or on G₀W₀'s levels from ωB97X-D3(BJ). Both have core potentials beyond Ne. On 1 measured peak cross section of a transition metal's compound, BEB on Hartree–Fock's levels is off by 0.30 Å² (2.0%), but that is too few to judge."], "members": [{"member": "Ti(iPr)(OMe)3", "BEB on Hartree–Fock's levels": 24.2, "BEB on G₀W₀'s levels": 28.2}, {"member": "Zr(iPr)(OMe)3", "BEB on Hartree–Fock's levels": 25.3, "BEB on G₀W₀'s levels": 29.4}, {"member": "Hf(iPr)(OMe)3", "BEB on Hartree–Fock's levels": 25.1, "BEB on G₀W₀'s levels": 29.0}], "agreement": {"BEB on G₀W₀'s levels against BEB on Hartree–Fock's levels": {"on_each_member's_sign": {"agree": 3, "disagree": 0}, "on_each_pair's_order": {"agree": 3, "disagree": 0}, "mean_difference": 4.0, "mean_absolute_difference_as_percent_of_the_mean_size": 16.1, "mean_absolute_difference_in_changes_between_members_as_percent_of_their_mean_size": 18.2}}}, {"quantity": "the mean static electronic polarisability, in Å³", "methods_and_checks": ["ωB97M-V without its VV10 term, in PySCF, with all electrons in x2c-TZVPPall and diffuse functions. The polarisability is the electronic part alone, from the dipole in small static fields. The check that follows covers only the members that are marked as within it. On 16 measured polarisabilities (of hydrides, halides, three metallocenes and OsO4), ωB97M-V is off by a mean of 0.31 Å³ (3.6%), which passes the limit of 6% that was set beforehand, as do its trends."], "members": [{"member": "Ti(iPr)(OMe)3", "ωB97M-V": 19.7}, {"member": "Zr(iPr)(OMe)3", "ωB97M-V": 20.3}, {"member": "Hf(iPr)(OMe)3", "ωB97M-V": 19.9}]}]}